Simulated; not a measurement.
{"formula": "In3NpCl7", "space_group": "Cm", "property": "Mössbauer parameters", "of": {"nucleus": "237Np"}, "method": {"name": "r²SCAN", "program": "dft", "known_error": "In our tests its isomer shifts missed 6 measured ones by 6 mm/s on average, of a range of 92."}, "notes": ["The parameters are for atoms at rest. They are calculated with harder PAW data than usual. Velocities are for the γ ray of 59.54 keV. They are calculated without the U, on the structure and in the magnetic order that r²SCAN+U gave. The coupling is eQVzz, for the ground level's tabulated quadrupole moment Q of +3886 mb (Stone, IAEA, INDC(NDS)-0833, 2021).", "The isomer shift is against NpAl₂, from the density at the nucleus by a straight line that is fitted to the measured shifts of 6 sites. So few sites, of which only one is in a metal, make the known error itself unsure. The one of Np(VI) was missed by 16 mm/s when it was left out of the fit. We haven't compared this nucleus's calculated couplings with measured ones.", "Spin–orbit coupling is left out, which can move the gradients at and beside In and Np. In our tests it moved some heavy elements' by next to nothing, and Bi's in Bi₂Se₃ by over half.", "The gradients are those of the magnetic state, whose order, uneven filling of the orbitals or slight distortion can give a site a gradient or an asymmetry that the structure's symmetry forbids.", "The remaining notes are on the crystal's structure and ground state.", "The ground state's moments on neptunium are the spins alone, without the orbital moments that spin–orbit coupling brings. The real moments on neptunium, and their order, may be quite different, or they may vanish.", "r²SCAN+U can choose the wrong magnetic order, or give one to a crystal that really has none."], "caution": "The crystal's structure or ground state is in some doubt; see the notes after the results.", "values": {"sites": {"Np": {"isomer_shift_mm_per_s": 0, "quadrupole_coupling_mm_per_s": null}}}, "structure": {"cell": {"a": 10.112, "b": 9.648, "c": 7.782, "beta": 114.85}, "sites": [["In", "2a", 0, 0, 0], ["In", "4b", 0.0034, 0.2434, 0.5595], ["Np", "2a", 0.5702, 0, 0.1057], ["Cl", "2a", 0.4135, 0, 0.3097], ["Cl", "2a", 0.6565, 0, 0.8203], ["Cl", "2a", 0.8856, 0, 0.2665], ["Cl", "4b", 0.1676, 0.2658, 0.3135], ["Cl", "4b", 0.38, 0.1818, 0.8858]], "relaxed_in": "r²SCAN+U (U = 1 eV on Np)", "starting_structure": "a calculated one from the Alexandria database"}, "ground_state": {"method": "r²SCAN+U", "program": "dft", "energy_above_hull_meV_per_atom": 110, "magnetic_order": "ferromagnetic", "kind_of_order_is_decided_in_this_method": false}, "notes_on_the_results": {"notes": ["At Np the calculation gives a quadrupole coupling eQVzz of +6.03 mm/s, from Vzz = +3.08 along a and η = 0.50, with Vzz in 10²¹ V/m².", "No quadrupole coupling is given as a value, since the f shell may be partly filled, and this calculation can't be relied on for which of its orbitals are filled.", "No hyperfine field is given, since at Np it usually comes mostly from the 5f electrons' orbital moment, which needs spin–orbit coupling.", "The remaining notes are on the crystal's structure and ground state.", "The crystal's relaxation moved far from the starting structure.", "The magnetic order is undecided, since the lowest states are too close to rank with confidence.", "The gap depends on the order: in r²SCAN+U and on the same k-points, another state, with opposed spins and no net moment, has a gap that is 0.11 eV wider.", "The electrons with a U may settle in several states, and this is the lowest that a search found in this cell."]}, "run_times": {"this_property": ["r²SCAN single point (11 atoms, 36 k-points, spin-polarised): 1.8 min on 4 vCPUs (Intel Xeon).", "r²SCAN single point (11 atoms, 120 k-points, spin-polarised): 61 s on 16 vCPUs (Intel Xeon).", "r²SCAN single point with electric field gradients (11 atoms, 120 k-points, spin-polarised, 800 eV cutoff): 3.4 min on 16 vCPUs (Intel Xeon).", "Together these used 78 vCPU-minutes."]}}